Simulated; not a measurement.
{"formula": "AgInO(SeO4)", "space_group": "C2/c", "property": "effective masses", "method": {"name": "r²SCAN without spin–orbit coupling or phonons, as the bare bands' conductivity masses, averaged over each edge's carriers at 300 K", "program": "The DFT code and BoltzTraP2 26.3.1"}, "notes": ["A carrier's mass is the harmonic mean over directions.", "The distance to the next band is the least at one k-point, among the states within 0.1 eV of the edge.", "Spin–orbit coupling on its heavy atoms can change the masses markedly.", "Coordinates of k are in the reciprocal axes of the conventional cell.", "The remaining notes are on the crystal's structure and ground state.", "r²SCAN puts Cu's and Ag's filled d levels too high, so such a compound's gap is typically 0.8 to 1.5 eV too narrow, and can close."], "caution": "Some of these results are doubtful; see the notes after them.", "structure": {"cell": {"a": 7.292, "b": 9.23, "c": 7.339, "beta": 114.29}, "sites": [["Ag", "4e", 0, 0.3261, 0.25], ["In", "4a", 0, 0, 0], ["Se", "4e", 0, 0.6719, 0.25], ["O", "4e", 0, 0.0844, 0.25], ["O", "8f", 0.1031, 0.2256, 0.6331], ["O", "8f", 0.1683, 0.436, 0.9147]], "relaxed_in": "r²SCAN", "starting_structure": "a calculated one from the Alexandria database"}, "values": {"electron_mass_mₑ": 0.35, "electron_masses_by_direction_mₑ": {"along b": 0.31, "at 11° from c": 0.33, "at 11° from the normal to the bc plane": 0.42}, "electron_density_of_states_mass_mₑ": 0.35, "effective_density_of_conduction_states_at_300_K_per_cm3": 5.1e+18, "conduction_bottom_at": "Γ", "distance_to_the_next_conduction_band_eV": 2.06, "hole_mass_mₑ": 4.1, "hole_masses_by_direction_mₑ": {"along b": 2.9, "at 16° from c": 4.2, "at 16° from the normal to the bc plane": 6.5}, "hole_density_of_states_mass_mₑ": 3.8, "effective_density_of_valence_states_at_300_K_per_cm3": 1.9e+20, "valence_top_at": "zone-boundary point k = (0, 1, 0)", "distance_to_the_next_valence_band_eV": 0.28}, "ground_state": {"method": "r²SCAN", "program": "dft", "energy_above_hull_meV_per_atom": 47, "magnetic_order": "none"}, "notes_on_the_results": {"notes": ["The gap of these bands, 1.09 eV, is well under HSE06's with spin–orbit coupling, 2.26, so their edges may be other states than the real ones, or have other shapes."], "on_the_method": {"known_error": "We have no test on bands as narrow as its holes', whose masses depend strongly on the functional, and whose real carriers often hop as small polarons."}}, "run_times": {"this_property": ["r²SCAN single point with band energies, 5 runs (16 atoms, 45 k-points): from 8 s (bands at 78 k-points) to 27 s (bands at 300 k-points) on 16 vCPUs (AMD EPYC), summing to 88 s.", "BoltzTraP2, band interpolation and Boltzmann transport (16 atoms, 4 bands, 552 irreducible k-points): 5 s on 4 vCPUs (AMD EPYC).", "Together these used 24 vCPU-minutes."]}}